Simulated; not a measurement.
{"formula": "Cs2BaPu2O7", "space_group": "I4/mmm", "property": "effective masses", "method": {"name": "r²SCAN without spin–orbit coupling or phonons, as the bare bands' conductivity masses, averaged over each edge's carriers at 300 K", "program": "The DFT code and BoltzTraP2 26.3.1"}, "notes": ["A carrier's mass is the harmonic mean over directions.", "The distance to the next band is the least at one k-point, among the states within 0.1 eV of the edge.", "The masses are averaged over magnetic domains.", "The moments are held in their order, which a real crystal may have lost at 300 K. Another order, even of nearly the same energy, can halve or double a heavy mass.", "Values are capped at 50 mₑ. A heavier mass is only rough, and the interpolation's noise can make it far too light.", "In reality an actinide's 5f bands are much changed by spin–orbit coupling and by correlation, which are left out, so the figures for any edge that is made of them are only a rough guide.", "The remaining notes are on the crystal's structure and ground state.", "A partly filled 5f shell has several states in r²SCAN, and a calculation can end in one that is up to 0.1 eV per atom above the lowest, with another gap and another ranking of the magnetic orders.", "r²SCAN puts the filled 5f levels of plutonium too high and the empty ones too low, so the real gap may be much wider than r²SCAN's, as it was by 1.5 to 2 eV in our tests of three dioxides.", "With spin–orbit coupling a gap in r²SCAN is usually too narrow, so it needn't be nearer the real one than the gap without.", "r²SCAN can choose the wrong magnetic order, or give one to a crystal that really has none."], "caution": "Some of these results are doubtful; see the notes after them.", "structure": {"cell": {"a": 4.376, "c": 23.545}, "sites": [["Cs", "4e", 0, 0, 0.1914], ["Ba", "2a", 0, 0, 0], ["Pu", "4e", 0, 0, 0.4088], ["O", "2b", 0, 0, 0.5], ["O", "4e", 0, 0, 0.3254], ["O", "8g", 0, 0.5, 0.0833]], "relaxed_in": "r²SCAN", "starting_structure": "a calculated one from the Alexandria database"}, "values": {"electron_mass_mₑ": 25, "electron_masses_by_direction_mₑ": {"in the ab plane": 17, "along c": "over 50"}, "electron_density_of_states_mass_mₑ": 17, "effective_density_of_conduction_states_at_300_K_per_cm3": 1.7e+21, "distance_to_the_next_conduction_band_of_its_spin_eV": 0.0, "hole_mass_mₑ": 9.7, "hole_masses_by_direction_mₑ": {"in the ab plane": 6.5, "along c": "over 50"}, "hole_density_of_states_mass_mₑ": 7.6, "effective_density_of_valence_states_at_300_K_per_cm3": 5.3e+20, "distance_to_the_next_valence_band_of_its_spin_eV": 0.0}, "ground_state": {"method": "r²SCAN", "program": "dft", "energy_above_hull_meV_per_atom": 0, "magnetic_order": "antiferromagnetic"}, "notes_on_the_results": {"notes": ["Electrons: 17.0 mₑ in the ab plane and 780 along c, with a harmonic mean of 25.2. Their density-of-states mass, with all bands and valleys, is 16.7 mₑ. At the edge's own wavevector, the next band of its spin lies 0.01 eV higher. Among the states within 0.1 eV of the edge, that vertical distance falls to zero.", "Holes: 6.53 mₑ in the ab plane and 520 along c, with a harmonic mean of 9.74. Their density-of-states mass, with all bands and valleys, is 7.64 mₑ. At the edge's own wavevector, the next band of its spin lies 0.11 eV lower. Among the states within 0.1 eV of the edge, that vertical distance falls to zero.", "The gap of these bands, 1.13 eV, is well under HSE06's, 2.75, so their edges may be other states than the real ones, or have other shapes.", "The magnetic cell is twice as large as the crystal's primitive cell. That folds the bands, so the next band can be the same one, brought from another wavevector.", "The remaining notes are on the crystal's structure and ground state.", "The ground state's moments on plutonium are the spins alone, without the orbital moments that spin–orbit coupling brings. The real moments on plutonium, and their order, may be quite different, or they may vanish.", "A distortion to a lower symmetry strains the crystal by up to 0.2% and shifts atoms by up to 0.03 Å, which is averaged out in the structure that is given."], "on_the_method": {"known_error": "We have no test on magnets or on bands as narrow as its electrons' and holes', whose masses depend strongly on the functional, and whose real carriers often hop as small polarons."}}, "run_times": {"this_property": ["r²SCAN single point with band energies, 4 runs (24 atoms, 108 k-points, spin-polarised): from 8.7 min (bands at 61 k-points) to 13 min (bands at 320 k-points) on 16 vCPUs (AMD EPYC), summing to 46 min.", "BoltzTraP2, band interpolation and Boltzmann transport (24 atoms, 24 bands, 322 irreducible k-points): 6 s on 4 vCPUs (AMD EPYC).", "Together these used 12 vCPU-hours."]}}